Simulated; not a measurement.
{"formula": "EuY2Se3", "space_group": "P-3m1", "property": "relaxed structure and formation energy", "method": {"name": "r²SCAN+rVV10", "program": "dft"}, "notes": ["A learned potential took the relaxation's first steps, and DFT finished it. No distortion of lower symmetry was looked for, except any that an order of spins or orbitals brings, so the crystal may be unstable against one.", "The hull is built from a list of measured and predicted phases of these elements, in the same method. Most of those were relaxed by a learned potential and then loosely by DFT, which in a few left the potential's cell as it was.", "In our tests the cohesive energies of 22 transition metals missed by 0.4 eV per atom on average, and a compound carries its elements' errors in proportion.", "The states at the Fermi level are averaged over about 0.1 eV.", "A label such as Se1 counts that element's sites, in the structure's order.", "Our list of phases has no other structure of this formula, so none was compared.", "r²SCAN puts Eu's filled 4f levels too high, which narrows the gap of a compound of divalent Eu or closes it, and its volume can be 5% too small."], "caution": "Some of these results are doubtful; see the notes after them.", "structure": {"cell": {"a": 4.126, "c": 10.121}, "sites": [["Eu", "1a", 0, 0, 0], ["Y", "2d", "1/3", "2/3", 0.3433], ["Se", "1b", 0, 0, 0.5], ["Se", "2d", "1/3", "2/3", 0.8208]], "relaxed_in": "r²SCAN+rVV10", "before_relaxation": {"source": "a calculated one from the Open Quantum Materials Database", "space_group": "P-3m1", "cell": {"a": 4.141, "c": 10.169}, "sites": [["Eu", "1a", 0, 0, 0], ["Y", "2d", "1/3", "2/3", 0.3443], ["Se", "1b", 0, 0, 0.5], ["Se", "2d", "1/3", "2/3", 0.8223]]}}, "values": {"formation_energy_eV_per_atom": -2.158, "energy_above_hull_meV_per_atom": 0, "cohesive_energy_eV_per_atom": 5.36, "band_gap_eV": 0.0, "states_at_fermi_level_per_eV_per_atom": 0.38, "unenhanced_sommerfeld_coefficient_mJ_per_K2_per_mol_of_atoms": 0.9, "density_g_per_cm3": 6.31, "volume_Å3_per_atom": 24.87, "magnetic_order": "ferromagnetic", "kind_of_order_is_decided_in_this_method": false, "net_moment_μB_per_formula_unit": 7.04, "dimensions_of_bonding": 3, "is_polar": false, "nearest_neighbours_Å": {"Y–Se": 2.86, "Eu–Se": 2.99}, "neighbours": {"Eu": "6 Se at 2.99 Å [EuSe₆ octahedron]", "Y": "6 Se (3 at 2.86 and 3 at 2.90 Å) [YSe₆ octahedron]", "Se1": "6 Y at 2.86 Å", "Se2": "3 Y at 2.90 Å and 3 Eu at 2.99 Å"}, "shortest_distances_of_other_pairs_Å": {"Y–Y": 3.97}, "lowest_mixture_of_other_formulas": [{"formula": "EuYSe2", "space_group": "R-3m", "share_of_atoms": 0.667, "formation_energy_eV_per_atom": -2.217, "structure_is_by_analogy": true}, {"formula": "YSe", "space_group": "Fm-3m", "share_of_atoms": 0.333, "formation_energy_eV_per_atom": -2.041, "structure_is_from": "the Materials Project"}], "energy_above_that_mixture_meV_per_atom": 0}, "notes_on_the_results": {"notes": ["Through its 6 Se, Eu shares edges with 6 Eu and 6 Y, and corners with 6 Y. Through its 6 Se, Y shares edges with 3 Eu and 9 Y, and corners with 3 Eu and 3 Y (Y–Se–Y 180°).", "The formation energy is relative to distorted bcc Eu (antiferromagnetic in r²SCAN+rVV10), hcp Y (ferromagnetic in r²SCAN+rVV10, unlike the real metal; the moments lower that metal by about 40 meV per Y atom) and trigonal Se.", "The relaxed crystal is itself among the listed phases, one from OQMD.", "The magnetic order is undecided, since the lowest states are too close to rank with confidence.", "r²SCAN+rVV10 can choose the wrong magnetic order in a metal."], "on_the_method": {"known_error": "On compounds with a large volume per atom in our tests, it missed measured formation enthalpies by 0.06 eV per atom and volumes by 1.7% on average. Its competing phases and elements may have used any of our builds. Put on one zero, their energies agreed within 0.13 meV per atom in nine of ten, but about one magnetic run in fifty ended in another state."}}, "run_times": {"relaxation_and_ground_state": ["The learned potential PET-OMat, first guess at the structure, which DFT may not use (6 atoms): 13 s on 4 vCPUs (AMD EPYC).", "r²SCAN+rVV10 single point, 3 runs (6 atoms, spin-polarised): from 11 s (243 k-points, light settings) to 18 s (72 k-points) on 4 vCPUs (Intel Xeon), summing to 41 s.", "r²SCAN+rVV10 single point, 7 runs (spin-polarised): from 8 s (12 atoms, 288 k-points) to 39 s (24 atoms, 72 k-points, light settings) on 16 vCPUs (Intel Xeon), summing to 2.4 min.", "r²SCAN+rVV10 relaxation, 3 runs (spin-polarised): from 9 s (6 atoms, 243 k-points, 5 steps) to 33 s (12 atoms, 288 k-points, 5 steps) on 16 vCPUs (Intel Xeon), summing to 60 s.", "r²SCAN+rVV10 single point with band energies (6 atoms, 576 k-points, bands at 192 k-points, spin-polarised): 17 s on 16 vCPUs (Intel Xeon).", "Together these used 63 vCPU-minutes."]}}